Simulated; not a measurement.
{"subject": "Segregation of S to the coincidence interface of Ru(0001) with Ti-terminated TiN(111)", "series": ["Guests at the coincidence interface of Ru(0001) with Ti-terminated TiN(111), in which the guest changes", "S at the interfaces of Ru (hcp), in which the other material or the faces that meet changes"], "method": "Plane-wave PAW r²SCAN, at a cutoff of 510 eV, with no spin–orbit coupling, zero-point energy or entropy. The periodic cell has 187 sites and one guest for every 1.01 nm² of the interface, 10.8 Å from its images. Its size is fixed, and its second interface, whose atoms are held, is 12.9 Å away across the Ru. The learned potential PET-MAD proposed forms at the interface from 72 starts. r²SCAN relaxed 10 of those forms, mostly the likeliest to be lowest. The perfect crystal, in a cell of 96 sites, was searched likewise. The starts had the guest both on sites and in holes, and an atom that it replaces goes to the perfect crystal. A guest beside a vacancy wasn't tried, and a large one may lie lower there. Nor was it tried on the sites of the TiN or inside that, where it may lie lower. Relaxations ran to 0.015 eV/Å, looser than the program's default, on 4 k-points with a Gaussian smearing of 0.25 eV. Each energy is a single point on 25 k-points, at a smearing of 0.15 eV, with a search for lower electronic states, extrapolated to no smearing. In those the program solves a few k-points and interpolates to the rest, which isn't its default, and the search's trials take a coarser mesh. The other cells' meshes are about as dense. The other methods are such single points on r²SCAN's lowest structures, scaled to their own volume of Ru: PBEsol (480 eV, lengths × 0.9954) and RPBE (480 eV, lengths × 1.0116). Neighbours are an element's atoms up to 1.25 times as far as its nearest. A segregation energy is a form's energy less that of the guest's lowest form in the perfect crystal, so a negative one means that the interface binds it. Whether the guest would dissolve or precipitate isn't tested.", "known_errors": "In our tests on 6 cases at interfaces, twice the area moved the lowest segregation energy by 0.04 eV on average (8% of the mean size, and at most 0.11 eV), and the change in the work of separation by 0.07 eV on average (8% of the mean size, and at most 0.18 eV). Harder searches on other potentials found a form over 0.05 eV lower, in the bulk or at the interface, in none of 20 random cases, and on the faces in 4 of 20. None of those tests had a compound wire or SiO2. ", "lab_check": "Too few measurements could be compared to pass or fail our segregation energies at interfaces. Against the only one, a loosely measured enthalpy at Al's interface with Al₂O₃, r²SCAN bound the guest too weakly, by 57% of the measured size.", "clean_interface": {"method": "r²SCAN", "surface_cells_of_wire_and_partner": [16, 13], "angle_between_their_shortest_lattice_vectors_deg": 13.9, "wire_strain_percent": 0, "partner_principal_strains_percent": [0.3, 0.3], "wire_thickness_A": 12.9, "partner_thickness_A": 9.5, "wire_atoms_in_a_full_layer": 16, "wire_atoms_added_at_the_interface": 0, "wires_outer_layers": [{"atoms": 16, "spacing_from_the_partners_first_layer_A": 2.24}], "pairs_across_the_interface": {"Ru-N": {"shortest_A": 3.45}, "Ru-Ti": {"shortest_A": 2.41, "within_3.67_A": {"pairs_per_nm2": 53.3, "mean_A": 2.99}}}, "work_of_separation_J_m2": 5.19, "work_of_parting_one_layer_within_the_wire_J_m2": 4.95, "found_by": "learned potentials' searches over translations and the number of the wire's atoms, with the lowest forms relaxed in r²SCAN. The orientation and termination were chosen, and the interface was kept sharp."}, "in_the_perfect_crystal": [{"form": "in place of Ru", "r²SCAN": {"site_without_the_guest": {"neighbours": "12 Ru at a mean 2.67 Å", "Voronoi_volume_A3": 13.5}, "guest_off_that_site_A": 0.47, "guest_to_neighbours_A": {"Ru": [2.36, 2.37, 2.53, 2.53, 2.54, 2.54, 2.8, 2.81]}, "guest_Voronoi_volume_A3": 13.7, "largest_move_of_the_host_A": 0.06, "guest_Bader_charge_e": -0.56, "guest_Hirshfeld_moment_muB": 0.0}, "PBEsol": {"guest_Hirshfeld_moment_muB": 0.0}, "RPBE": {"guest_Hirshfeld_moment_muB": 0.0}}], "at_the_interface": [{"form": "in place of Ru, 1.2 Å from the plane", "such_places_per_nm2": 2.96, "r²SCAN": {"site_without_the_guest": {"neighbours": "1 Ti at a mean 2.41 Å and 9 Ru at a mean 2.66 Å", "Voronoi_volume_A3": 14.1}, "guest_off_that_site_A": 0.42, "guest_to_neighbours_A": {"Ru": [2.31, 2.34, 2.41, 2.59, 2.7, 2.76, 2.76], "Ti": [2.41]}, "guest_Voronoi_volume_A3": 13.2, "largest_move_of_the_host_A": 0.28, "guest_Bader_charge_e": -0.75, "guest_Hirshfeld_moment_muB": 0.0, "segregation_energy_eV": -1.88}, "PBEsol": {"guest_Hirshfeld_moment_muB": 0.0}, "RPBE": {"guest_Hirshfeld_moment_muB": 0.0}}, {"form": "in place of Ru, 0.8 Å from the plane", "such_places_per_nm2": 2.96, "r²SCAN": {"site_without_the_guest": {"neighbours": "1 Ti at a mean 2.45 Å and 9 Ru at a mean 2.70 Å", "Voronoi_volume_A3": 14.2}, "guest_off_that_site_A": 0.61, "guest_to_neighbours_A": {"Ru": [2.32, 2.41, 2.49, 2.78, 2.9, 2.91], "Ti": [2.38, 2.61, 2.75]}, "guest_Voronoi_volume_A3": 14.1, "largest_move_of_the_host_A": 0.31, "guest_Bader_charge_e": -0.96, "guest_Hirshfeld_moment_muB": 0.0, "segregation_energy_eV": -1.45}}, {"form": "in place of Ru, 0.7 Å from the plane", "such_places_per_nm2": 2.96, "r²SCAN": {"site_without_the_guest": {"neighbours": "9 Ru at a mean 2.70 Å, 3 Ti at a mean 2.80 Å and 3 N at a mean 3.81 Å", "Voronoi_volume_A3": 14.2}, "guest_off_that_site_A": 0.64, "guest_to_neighbours_A": {"Ru": [2.34, 2.4, 2.51, 2.78], "Ti": [2.49, 2.52, 2.58]}, "guest_Voronoi_volume_A3": 14.3, "largest_move_of_the_host_A": 0.12, "guest_Bader_charge_e": -0.98, "guest_Hirshfeld_moment_muB": 0.0, "segregation_energy_eV": -1.36}}, {"form": "in place of Ru, 1.1 Å from the plane (the roomiest site)", "such_places_per_nm2": 2.96, "r²SCAN": {"site_without_the_guest": {"neighbours": "2 Ti at a mean 2.71 Å, 9 Ru at a mean 2.69 Å and 3 N at a mean 3.95 Å", "Voronoi_volume_A3": 14.3}, "guest_off_that_site_A": 0.47, "guest_to_neighbours_A": {"Ru": [2.4, 2.41, 2.43, 2.54, 2.94], "Ti": [2.49, 2.53], "N": [3.28, 3.96, 4.03]}, "guest_Voronoi_volume_A3": 14.1, "largest_move_of_the_host_A": 0.16, "guest_Bader_charge_e": -0.88, "guest_Hirshfeld_moment_muB": 0.0, "segregation_energy_eV": -1.31}}, {"form": "in place of Ru, 0.8 Å from the plane", "such_places_per_nm2": 2.96, "r²SCAN": {"site_without_the_guest": {"neighbours": "2 Ti at a mean 2.71 Å, 9 Ru at a mean 2.69 Å and 3 N at a mean 3.97 Å", "Voronoi_volume_A3": 14.2}, "guest_off_that_site_A": 0.66, "guest_to_neighbours_A": {"Ru": [2.36, 2.39, 2.39, 2.6], "Ti": [2.46, 2.67, 2.68], "N": [3.13]}, "guest_Voronoi_volume_A3": 14.1, "largest_move_of_the_host_A": 0.19, "guest_Bader_charge_e": -0.89, "guest_Hirshfeld_moment_muB": 0.0, "segregation_energy_eV": -1.26}}, {"form": "in place of Ru, 1.1 Å from the plane", "such_places_per_nm2": 0.99, "r²SCAN": {"site_without_the_guest": {"neighbours": "9 Ru at a mean 2.67 Å, 3 Ti at a mean 2.83 Å and 1 N at a mean 3.45 Å", "Voronoi_volume_A3": 14.0}, "guest_to_neighbours_A": {"Ru": [2.45, 2.45, 2.46, 2.88, 2.88, 2.89, 2.91, 2.92, 2.93], "Ti": [2.62, 2.63, 2.64], "N": [3.18]}, "guest_Voronoi_volume_A3": 13.7, "largest_move_of_the_host_A": 0.22, "guest_Bader_charge_e": -0.89, "guest_Hirshfeld_moment_muB": 0.0, "segregation_energy_eV": -0.97}}, {"form": "in place of Ru, 3.3 Å from the plane (the tightest site)", "such_places_per_nm2": 2.96, "r²SCAN": {"site_without_the_guest": {"neighbours": "12 Ru at a mean 2.66 Å", "Voronoi_volume_A3": 13.3}, "guest_off_that_site_A": 0.4, "guest_to_neighbours_A": {"Ru": [2.3, 2.35, 2.5, 2.54, 2.57, 2.68, 2.79]}, "guest_Voronoi_volume_A3": 13.5, "largest_move_of_the_host_A": 0.22, "guest_Bader_charge_e": -0.55, "guest_Hirshfeld_moment_muB": 0.0, "segregation_energy_eV": -0.52}}], "lowest_form": {"segregation_energy_eV": {"r²SCAN": -1.88, "PBEsol": -1.88, "RPBE": -1.72}, "agreement": "The methods agree on the sign. In r²SCAN, PBEsol and RPBE the interface binds the guest. They span 0.16 eV, or 9% of the largest."}, "cohesion": {"method": "The cell is parted between its two materials by 13 Å of vacuum, with a dipole correction, and relaxed. The change in the work of separation is the guest's energy on the faces less that in its lowest form at the interface (Rice and Wang's measure), so a positive one strengthens it and a negative one embrittles it. This is ideal brittle parting, with no plasticity, and it matters only as far as the guest gathers there. r²SCAN relaxed 4 of the potential's forms on the faces. The two materials stay joined at the cell's second interface.", "lab_check": "This sort missed its lab check, of the sign of a guest's effect on adhesion. With the guest in the lowest form that counted on either face, r²SCAN (in some cases r²SCAN+rVV10) had the right sign in 12 of 13 cases where it lowers a measured adhesion, and in 6 of 11 where it raises one (3 of 11 before we found values on oxides' faces unsound, and stopped counting them). With the guest kept on the wire's face those were 9 of 13 and 9 of 11. Most of the measurements are loose, and a bare face can be far more reactive than a real one.", "doubts": ["Some of these results are doubtful; see the notes after them."], "with_the_guest_on_the_face_of_the_wire": {"form": "added, 1.6 Å beyond the outermost plane of the face of Ru", "r²SCAN": {"guest_to_neighbours_A": {"Ru": [2.3, 2.3, 2.3]}, "largest_move_of_the_host_A": 0.13, "guest_Bader_charge_e": -0.51, "guest_Hirshfeld_moment_muB": 0.0, "change_in_work_function_eV": 0.04, "segregation_energy_eV": -4.79}, "PBEsol": {"guest_Hirshfeld_moment_muB": 0.0}, "RPBE": {"guest_Hirshfeld_moment_muB": 0.0}, "change_in_work_of_separation_eV_per_guest": {"r²SCAN": -2.91, "PBEsol": -2.68, "RPBE": -2.81}, "at_this_coverage": {"r²SCAN": {"J_m2": -0.46, "percent_of_the_clean_work": -8.9}}, "agreement": "The methods agree on the sign. In r²SCAN, PBEsol and RPBE it lowers the work of this parting, which isn't the easiest. They span 0.23 eV, or 8% of the largest."}, "with_the_guest_on_the_face_of_the_other_material": {"form": "added, 1.7 Å beyond the outermost plane of the face of TiN", "r²SCAN": {"guest_to_neighbours_A": {"Ti": [2.42, 2.43, 2.43], "N": [3.32, 3.32, 3.33]}, "largest_move_of_the_host_A": 0.03, "guest_Bader_charge_e": -1.22, "guest_Hirshfeld_moment_muB": 0.11, "change_in_work_function_eV": 0.12, "segregation_energy_eV": -5.72}, "PBEsol": {"guest_Hirshfeld_moment_muB": 0.05}, "RPBE": {"guest_Hirshfeld_moment_muB": 0.07}, "change_in_work_of_separation_eV_per_guest": {"r²SCAN": -3.84, "PBEsol": -3.44, "RPBE": -3.75}, "at_this_coverage": {"r²SCAN": {"J_m2": -0.61, "percent_of_the_clean_work": -11.7}}, "agreement": "The methods agree on the sign. In r²SCAN, PBEsol and RPBE it lowers the work of separation of the interface. They span 0.40 eV, or 10% of the largest."}, "notes_on_the_results": {"doubts": ["In r²SCAN, PBEsol and RPBE, on the faces, the cell without the guest is magnetic, and the guest can change its moments.", "The clean Ru parts more easily within itself, so this isn't where the joint would break, and its own atoms may also gain by staying on the other face."]}}, "structure": {"about": "The lowest form at the interface, relaxed in r²SCAN, in Å, from the guest outwards. The interface is normal to z.", "cell": [[10.817, 0.0, 0.0], [-5.409, 9.368, 0.0], [5.409, -3.123, 22.366]], "atoms": "S 0.00 0.00 0.00; Ru -1.38 -0.64 -1.74; Ru 1.37 -0.66 -1.78; Ru 0.01 1.72 -1.68; Ti 0.10 -0.19 2.40; Ru 1.27 -2.21 0.42; Ru -1.45 -2.24 0.44; Ru -2.71 0.18 0.47; Ru 2.74 0.08 0.35; Ru 1.46 2.49 0.40; Ru -1.30 2.61 0.47; Ru -0.02 -2.99 -1.72; Ru -2.67 1.74 -1.70; Ru 2.73 1.69 -1.74; Ru -0.01 0.17 -3.86; Ti -2.05 1.97 2.67; Ti 0.84 2.77 2.68; Ti -2.81 -0.93 2.67; N -0.34 1.47 3.76; Ti 3.06 0.63 2.66; Ti -0.69 -3.09 2.64; Ti 2.23 -2.32 2.63; N -1.12 -1.37 3.78; N 1.77 -0.63 3.75; Ru 2.68 -2.97 -1.74; Ru -2.71 -2.99 -1.73; Ru -4.03 -0.62 -1.72; Ru 4.07 -0.64 -1.75; Ru -0.02 -4.56 0.44; Ru 1.36 4.04 -1.74; Ru 4.05 -2.20 0.40; Ru -1.35 4.07 -1.73; Ru -4.06 -2.19 0.39; Ru -1.35 -2.19 -3.85; Ru 1.34 -2.20 -3.86; Ru -2.71 0.18 -3.84; Ru 2.72 0.16 -3.87; Ru -3.99 2.50 0.45; Ru 4.09 2.39 0.43; Ru -1.35 2.52 -3.83; Ru 1.36 2.50 -3.84; N -3.25 0.75 3.84; N 2.57 2.27 3.80; Ti -1.55 0.29 4.99; Ti 1.33 1.01 4.96; Ru 2.69 -4.50 0.43; N 0.97 -3.53 3.80; Ti 0.53 -1.84 4.97; Ru 5.42 0.08 0.41; Ti -4.87 1.29 2.63; N -2.41 3.65 3.82; Ru -5.38 1.71 -1.72; Ru -4.05 4.06 -1.70; Ti 5.12 -1.61 2.67; Ru -4.06 -2.18 -3.84; Ti -0.74 3.19 5.03; Ru 4.06 -2.19 -3.85; N -1.98 -4.23 3.82; N 4.69 0.07 3.82; Ru -4.04 2.51 -3.83; N 3.87 -2.82 3.83; Ti -2.39 -2.58 5.03; Ru 1.35 -0.61 -5.98; Ru 0.01 4.85 -3.84; Ti 3.44 -1.14 5.01; Ru -1.37 -0.60 -6.00; Ru 0.00 1.76 -5.98; N 0.11 -0.19 6.23; Ti -4.07 4.15 2.65; Ru 5.41 -2.97 -1.72; Ru -5.40 0.16 -3.84; Ti -3.67 2.45 5.03; Ru -0.01 -2.94 -6.01; Ti 4.22 -4.50 2.63; Ti 2.18 3.91 5.02; Ru -2.70 4.84 -3.84; Ru 2.72 1.74 -5.98; Ti 4.26 1.75 5.02; Ru -2.71 1.75 -6.01; N -1.98 1.96 6.25; N 0.93 2.69 6.24; Ti -0.31 -4.73 5.03; N -2.81 -0.91 6.27; Ti 2.61 -4.03 5.02; N 3.01 0.53 6.24; N -0.72 -3.06 6.26; N 2.19 -2.35 6.25; Ru 5.49 -4.51 0.41; N -5.32 2.96 3.81; Ru -2.70 -2.94 -6.01; Ru 2.71 -2.95 -6.01; Ru -4.06 -0.60 -6.01; Ru 4.07 -0.62 -6.00; Ru 1.37 4.10 -6.00; Ru -1.34 4.09 -6.01; Ti -0.32 1.47 7.49; Ti -1.14 -1.39 7.50; Ti 1.78 -0.68 7.49; Ru -6.75 4.03 -1.72; N -4.90 1.25 6.27; N 6.76 -2.10 3.85; Ru -0.02 0.21 -8.06; Ti 6.33 -0.43 5.03; N 3.85 3.43 6.26; Ru -6.74 2.50 -3.83; Ti 5.52 -3.31 5.02; Ti -3.23 0.76 7.50; Ru -5.40 4.84 -3.83; Ti -6.98 3.46 2.64; Ti 2.59 2.21 7.50; N 5.09 -1.63 6.28; Ru -5.40 1.73 -6.00; N 1.35 -5.23 6.26; Ru -4.05 4.08 -6.01; Ti 0.95 -3.55 7.50; Ru 1.34 -2.15 -8.10; Ru -1.36 -2.12 -8.12; Ru 2.70 0.17 -8.07; Ti 7.17 -3.75 2.66; Ru -2.73 0.20 -8.12; Ru 1.38 2.55 -8.07; Ru -1.35 2.55 -8.10; N 5.91 -4.95 3.84; Ru 5.42 -2.95 -6.01; Ti -2.39 3.63 7.50; N 1.35 0.99 8.67; N 4.26 -4.52 6.27; N -1.56 0.29 8.70; Ti 4.67 0.04 7.51; N 0.54 -1.86 8.69; Ti 3.85 -2.85 7.51; N -0.72 3.13 8.69; Ru 8.12 -4.59 0.40; Ru 4.06 -2.17 -8.13; Ru -4.06 -2.14 -8.15; N -2.37 -2.57 8.74; N 3.42 -1.18 8.70; Ru -4.06 2.53 -8.13; Ru 0.03 4.87 -8.12; Ti -5.32 2.93 7.50; N -3.67 2.43 8.71; Ru -5.43 0.17 -8.12; N 4.24 1.72 8.69; Ti 0.12 -0.18 9.85; Ru -2.69 4.87 -8.13; Ru -6.75 4.09 -6.00; N -0.30 -4.75 8.71; N 2.62 -4.07 8.71; Ru -8.10 4.84 -3.84; Ti 0.96 2.65 9.85; Ru 1.29 -0.55 -10.16; N 7.18 -3.79 6.28; Ti -2.00 1.99 9.89; Ti 2.99 0.51 9.85; Ti -2.83 -0.82 9.87; Ru 0.05 1.83 -10.16; Ti 6.76 -2.12 7.54; Ru -1.38 -0.46 -10.26; Ti -0.69 -3.06 9.89; Ti 2.16 -2.41 9.89; Ru 2.73 1.71 -10.16; Ru 0.00 -2.88 -10.27; Ru -2.70 1.85 -10.26; N 6.30 -0.45 8.74; Ti 5.94 -5.01 7.51; Ru -6.75 2.53 -8.10; N 5.54 -3.37 8.74; Ru -5.40 4.89 -8.13; Ru 2.64 -2.94 -10.26; Ru -2.68 -2.87 -10.29; Ru 3.98 -0.65 -10.26; Ru -4.10 -0.57 -10.29; Ru -1.32 4.11 -10.27; Ti 5.02 -1.72 9.87; Ti 1.35 -5.25 9.88; Ti 5.88 1.25 9.89; Ti 4.27 -4.58 9.89; Ru -5.43 1.76 -10.27; Ru -4.06 4.12 -10.25; Ru 5.44 -2.95 -10.29; Ti 8.85 -4.27 7.51; Ru -8.09 4.90 -8.12; N 7.61 -5.50 8.70; Ti 7.28 -3.84 9.87; Ru -6.70 4.08 -10.26; Ru -9.36 4.09 -10.26; Ti 9.30 -5.97 9.89"}, "run_times": ["relaxations with the learned potential PET-MAD, which propose the guest's sites, 3 runs (96 to 187 atoms): 98 to 276 s each on 16 vCPUs (AMD EPYC, Intel Xeon).", "r²SCAN relaxation, 4 runs (96 to 187 atoms): 80 to 808 s each on 8 vCPUs (AMD EPYC, Intel Xeon).", "r²SCAN single point, with a search for lower electronic states, in the DFT code, 2 runs (96 atoms): 664 to 815 s each on 8 vCPUs (AMD EPYC).", "PBEsol stresses of the perfect crystal, for its lattice, in the DFT code (2 atoms): 13 s on 16 vCPUs (AMD EPYC).", "PBEsol single point, with a search for lower electronic states, in the DFT code, 2 runs (96 atoms): 564 to 578 s each on 8 vCPUs (AMD EPYC).", "RPBE stresses of the perfect crystal, for its lattice, in the DFT code (2 atoms): 13 s on 16 vCPUs (AMD EPYC).", "RPBE single point, with a search for lower electronic states, in the DFT code, 2 runs (96 atoms): 588 to 739 s each on 8 vCPUs (AMD EPYC).", "r²SCAN relaxation, 11 runs (187 to 188 atoms): 249 to 1,110 s each on 16 vCPUs (AMD EPYC, Intel Xeon).", "r²SCAN single point, with a search for lower electronic states, in the DFT code, 2 runs (187 atoms): 74 to 123 s each on one H200.", "r²SCAN single point, with a search for lower electronic states, in the DFT code, 11 runs (187 to 188 atoms): 76 to 131 s each on one H100.", "PBEsol single point, with a search for lower electronic states, in the DFT code, 5 runs (187 to 188 atoms): 41 to 51 s each on one H100.", "PBEsol single point, with a search for lower electronic states, in the DFT code (187 atoms): 73 s on one H200.", "RPBE single point, with a search for lower electronic states, in the DFT code, 6 runs (187 to 188 atoms): 41 to 76 s each on one H100.", "r²SCAN relaxation (187 atoms): 51 s on one H200.", "r²SCAN relaxation, 5 runs (187 to 188 atoms): 50 to 64 s each on one H100."]}